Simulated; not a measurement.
{"material": "amorphous Sn₅₁Ga₃₀Hf₁₉ oxide", "family": "amorphous oxide semiconductors", "design": {"base": "Sn", "second": "Hf", "second_percent": 19, "third": "Ga", "third_percent": 30, "fourth": null, "fourth_percent": 0}, "nominal_atomic_percent": {"Ga": 10.53, "Hf": 6.67, "O": 64.91, "Sn": 17.89}, "method": "One cell of this glass, which learned potentials quenched from the melt and DFT then relaxed. One cell's values scatter about the glass's. Springs kept the hot anions from pairing. So fast a quench leaves more disorder than a real glass has, and the composition may really crystallise or unmix. VASP then calculated the cells in r²SCAN+rVV10 at one k-point, without spin. A cell counts as relaxed if no force is over 0.15 eV/Å. A learned potential proposes how the ions follow a strain or a field, and directions in which it slides are pinned. That can leave one cell's modulus a fifth too high. The moduli are Voigt's averages, an upper bound. Neighbours are counted within 1.32 times the cation's usual distance to its three nearest anions, and their means are over the cations. The mean bond length averages each kind of bond's median. The formation energy is from the elements' crystals and molecules, whose runs had their own cutoff and k-meshes, with no correction. The electrons' responses are plain r²SCAN's. The spectrum is of independent electrons on a finer mesh, with the empty bands raised by HSE06's shift. Tauc's line is fitted where α is 30,000 to 200,000 per cm, and no gap is given where it ends well below the cells' lowest transitions. The index is at 633 nm, from ε∞ in a finite field, with that spectrum's dispersion.", "check_against_measurements": {"summary": "Against measurements on dense films and bulk glasses of oxides and oxynitrides, this method's mean error, and its root-mean-square error in a change, were: density 1% low and 5% (45 cases); Young's modulus 18% low and 21% (29 cases); index 1% high and 3% (34 cases); dielectric constant κ 3% low and 37% (76 cases); Tauc gap 13% low and 23% (31 cases, and 1 with no value). Over amorphous materials of all sorts, they were 1% high and 2% for 50 bond lengths, and 1% high and 13% for 53 coordination numbers. No formation energy or thermal conductivity was compared.", "properties": {"density": {"bar": "met", "least_change_taken_as_resolved": "12%"}, "Young's modulus": {"bar": "missed, with an error in a change of 21% (23% among films), against a bar of 11% and 64% for predicting no change", "least_change_taken_as_resolved": "26%"}, "refractive index": {"bar": "missed, with an error in a change of 4.1% among films, against a bar of 3.5% and 19% for predicting no change", "least_change_taken_as_resolved": "7%"}, "dielectric constant κ": {"bar": "missed, with an error in a change of 37% (45% among films), against a bar of 15% and 90% for predicting no change", "least_change_taken_as_resolved": "57%"}, "mean bond length": {"bar": "missed, with an error in a change of 2.7% among films, against a bar of 2% and 22% for predicting no change", "least_change_taken_as_resolved": "4%"}, "mean coordination number": {"bar": "missed, with an error in a change of 13% (15% among films), against a bar of 10% and 69% for predicting no change", "least_change_taken_as_resolved": "17%"}}}, "atoms_in_the_cell": {"Ga": 12, "Hf": 6, "O": 66, "Sn": 18}, "density_g_per_cm3": 6.862, "youngs_modulus_gpa": 150.685, "mean_coordination": 5.667, "mean_bond_length_angstrom": 2.031, "formation_energy_ev_per_atom": -2.173, "bulk_modulus_gpa": 133.235, "shear_modulus_gpa": 57.447, "failures": [], "structure_from_the_learned_potential": {"cubic_cell_side_angstrom": 10.749, "positions_angstrom": {"Ga": [[2.312, 5.236, 4.595], [3.457, 1.087, 5.08], [1.004, 3.566, 9.876], [5.823, 0.391, 6.155], [7.368, 5.942, 2.945], [5.722, 7.32, 8.152], [2.887, 4.605, 1.838], [5.953, 10.332, 2.383], [8.337, 1.077, 9.539], [5.141, 5.436, 5.065], [2.937, 8.909, 8.969], [6.453, 3.028, 4.186]], "Hf": [[10.505, 7.453, 9.771], [0.238, 4.773, 6.949], [0.787, 7.914, 6.603], [5.598, 10.242, 9.623], [0.431, 10.022, 4.331], [8.452, 4.753, 9.725]], "O": [[6.228, 7.465, 9.959], [3.664, 4.388, 5.706], [9.472, 9.144, 5.233], [5.176, 0.762, 7.889], [3.364, 6.331, 1.194], [1.538, 3.911, 0.842], [6.592, 4.311, 10.573], [0.88, 9.988, 6.368], [4.727, 8.908, 8.219], [7.187, 5.206, 8.106], [10.387, 2.885, 2.55], [10.632, 1.305, 5.174], [4.649, 0.817, 2.06], [4.145, 1.245, 10.367], [6.29, 6.65, 1.607], [7.489, 7.673, 7.368], [1.753, 4.536, 8.436], [2.581, 1.753, 6.591], [1.704, 7.673, 8.414], [1.38, 0.692, 1.048], [1.799, 8.415, 4.799], [1.223, 8.76, 0.051], [9.507, 0.54, 7.746], [6.437, 4.174, 5.852], [0.435, 8.822, 2.581], [3.878, 9.37, 10.531], [6.438, 9.659, 0.737], [2.73, 3.564, 3.368], [7.214, 1.688, 6.7], [10.085, 6.55, 6.121], [1.567, 1.975, 9.202], [5.955, 4.703, 3.493], [10.039, 5.673, 8.61], [8.146, 2.834, 8.809], [6.599, 1.296, 10.244], [1.393, 5.805, 2.932], [3.132, 9.026, 2.396], [10.115, 0.24, 2.857], [4.341, 4.012, 0.859], [8.311, 7.852, 2.567], [4.259, 6.156, 9.132], [4.951, 6.453, 6.685], [7.565, 10.676, 3.155], [7.097, 9.859, 5.893], [6.851, 2.421, 2.223], [2.389, 10.585, 8.443], [7.303, 6.77, 4.714], [10.67, 2.752, 7.362], [10.014, 3.818, 10.586], [7.52, 10.143, 8.893], [10.095, 8.514, 8.037], [1.866, 6.105, 6.354], [0.457, 6.393, 0.627], [9.351, 8.931, 0.016], [2.066, 0.75, 3.915], [8.217, 2.391, 4.321], [4.166, 10.148, 5.473], [5.693, 8.893, 3.561], [9.214, 0.921, 0.471], [8.714, 6.554, 10.552], [0.84, 4.079, 5.089], [9.047, 4.242, 6.288], [8.749, 4.964, 2.33], [5.209, 1.711, 4.889], [3.827, 6.552, 4.171], [4.54, 3.435, 8.284]], "Sn": [[0.834, 0.897, 7.489], [10.612, 10.136, 1.038], [9.083, 2.207, 6.168], [8.1, 5.993, 6.408], [3.792, 8.547, 4.276], [7.708, 8.851, 4.183], [5.625, 2.545, 0.648], [6.468, 3.303, 7.687], [3.458, 5.225, 7.555], [3.136, 10.687, 1.073], [5.15, 5.853, 0.167], [3.46, 1.652, 8.481], [7.593, 7.993, 0.669], [1.775, 7.542, 1.721], [8.535, 9.456, 7.288], [8.696, 1.598, 2.476], [1.04, 2.506, 3.889], [10.57, 4.764, 1.673]]}}, "structure_relaxed_by_dft": {"cubic_cell_side_angstrom": 10.727, "positions_angstrom": {"Ga": [[2.314, 5.205, 4.592], [3.455, 1.092, 5.052], [0.995, 3.553, 9.865], [5.8, 0.369, 6.147], [7.352, 5.929, 2.928], [5.718, 7.321, 8.125], [2.888, 4.597, 1.851], [5.931, 10.345, 2.413], [8.341, 1.074, 9.496], [5.141, 5.416, 5.055], [2.922, 8.878, 8.972], [6.437, 3.01, 4.168]], "Hf": [[10.476, 7.444, 9.741], [0.241, 4.75, 6.938], [0.79, 7.891, 6.582], [5.59, 10.207, 9.608], [0.434, 9.997, 4.324], [8.432, 4.752, 9.713]], "O": [[6.184, 7.534, 9.947], [3.666, 4.355, 5.708], [9.468, 9.111, 5.226], [5.159, 0.767, 7.875], [3.346, 6.331, 1.177], [1.537, 3.901, 0.852], [6.567, 4.318, 10.538], [0.902, 9.965, 6.354], [4.707, 8.906, 8.18], [7.156, 5.202, 8.091], [10.357, 2.888, 2.555], [10.61, 1.286, 5.178], [4.611, 0.842, 2.1], [4.14, 1.237, 10.359], [6.263, 6.659, 1.602], [7.487, 7.655, 7.36], [1.754, 4.515, 8.417], [2.575, 1.746, 6.575], [1.694, 7.629, 8.403], [1.38, 0.708, 1.048], [1.797, 8.384, 4.786], [1.228, 8.751, 0.035], [9.5, 0.523, 7.777], [6.421, 4.141, 5.846], [0.427, 8.804, 2.576], [3.884, 9.343, 10.53], [6.441, 9.699, 0.754], [2.739, 3.529, 3.375], [7.208, 1.661, 6.698], [10.066, 6.523, 6.096], [1.556, 1.964, 9.189], [5.94, 4.688, 3.472], [10.011, 5.654, 8.584], [8.157, 2.849, 8.772], [6.584, 1.32, 10.166], [1.385, 5.782, 2.93], [3.119, 9.007, 2.403], [10.102, 0.246, 2.856], [4.331, 4.013, 0.855], [8.303, 7.824, 2.56], [4.259, 6.159, 9.107], [4.93, 6.463, 6.649], [7.565, 10.654, 3.171], [7.086, 9.823, 5.881], [6.832, 2.403, 2.201], [2.378, 10.56, 8.445], [7.289, 6.744, 4.711], [10.648, 2.741, 7.347], [9.987, 3.811, 10.573], [7.498, 10.099, 8.879], [10.081, 8.493, 8.014], [1.864, 6.083, 6.345], [0.439, 6.388, 0.628], [9.343, 8.925, 0.023], [2.059, 0.731, 3.89], [8.211, 2.394, 4.306], [4.156, 10.119, 5.459], [5.684, 8.866, 3.559], [9.202, 0.933, 0.466], [8.667, 6.583, 10.481], [0.829, 4.056, 5.076], [9.032, 4.231, 6.261], [8.693, 4.933, 2.24], [5.213, 1.694, 4.86], [3.816, 6.516, 4.147], [4.525, 3.434, 8.289]], "Sn": [[0.838, 0.889, 7.472], [10.597, 10.131, 1.037], [9.06, 2.209, 6.152], [8.092, 5.979, 6.409], [3.791, 8.511, 4.27], [7.699, 8.821, 4.177], [5.615, 2.549, 0.624], [6.45, 3.279, 7.684], [3.455, 5.217, 7.542], [3.133, 10.669, 1.085], [5.127, 5.869, 0.169], [3.446, 1.647, 8.473], [7.569, 8.012, 0.668], [1.765, 7.529, 1.719], [8.518, 9.436, 7.276], [8.679, 1.595, 2.465], [1.035, 2.485, 3.877], [10.548, 4.756, 1.678]]}}, "run_times": ["melt and quench on the learned potential PET-MAD-S 1.6 (with VASP's single points, to correct its pressure), 6 runs (100 to 102 atoms): 1,973 to 5,709 s each on 16 vCPUs (AMD EPYC, Intel Xeon).", "r²SCAN+rVV10 relaxation in VASP, 6 runs (100 to 102 atoms): 1,089 to 3,516 s each on 16 vCPUs (AMD EPYC, Intel Xeon).", "r²SCAN response to a field in VASP, 4 runs (100 to 102 atoms): 1,360 to 2,396 s each on 16 vCPUs (AMD EPYC, Intel Xeon).", "r²SCAN+rVV10 force constants in VASP, 4 runs (100 to 102 atoms): 1,372 to 2,105 s each on 16 vCPUs (AMD EPYC, Intel Xeon).", "r²SCAN+rVV10 elastic constants in VASP, 6 runs (100 to 102 atoms): 1,961 to 3,449 s each on 16 vCPUs (AMD EPYC, Intel Xeon).", "HSE06 levels in VASP, 4 runs (100 to 102 atoms): 213 to 243 s each on 16 vCPUs (Intel Xeon).", "r²SCAN optical spectrum in VASP, 4 runs (100 to 102 atoms): 1,194 to 2,033 s each on 16 vCPUs (AMD EPYC, Intel Xeon)."]}